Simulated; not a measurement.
{"formula": "Li2MnBr4", "space_group": "Cmmm", "property": "lattice thermal conductivity", "of": {"temperature_K": 300}, "method": {"name": "the phonons' Boltzmann equation with three-phonon, four-phonon and isotope scattering but none by spins, and wave-like tunnelling between branches, on forces from r²SCAN+U", "program": "The DFT code, phono3py 4.13 and FourPhonon 1.3, with our own scripts for the force constants", "known_error": "In our tests near 300 K, some in PBEsol, crystals that were too anharmonic for this method or had imaginary modes came out at 0.3 to 4 times the measured value."}, "notes": ["The crystal is taken as perfectly ordered, and any mixing of its elements on one kind of site, as in a solid solution, would usually lower the conductivity, and greatly if their masses differ widely.", "The forces are those of the antiferromagnetic state that was calculated, at 0 K. Heat that the spins carry is left out, and so is their scattering of phonons. That scattering would lower the lattice's part, above all where the spins are disordered. In our test at 300 K, MnF₂, MnO and MnTe, and NiO and Fe₂O₃ with a U, came out at 0.7 to 1.4 times their measured conductivities, but Cr₂O₃ at 3.4 times.", "An element's sites are numbered in the order in which the structure lists them.", "Wavevectors q are in the reciprocal axes of the conventional cell.", "The remaining notes are on the crystal's structure and ground state.", "In our tests on five chlorides and bromides, the gap in r²SCAN with a U was up to 1.5 eV too narrow.", "r²SCAN+U can choose the wrong magnetic order, or give one to a crystal that really has none."], "caution": "Some of these results are doubtful; see the notes after them.", "values": {"conductivity_W_per_m_K": null}, "structure": {"cell": {"a": 7.798, "b": 11.061, "c": 3.885}, "sites": [["Li", "4e", 0.25, 0.25, 0], ["Mn", "2c", 0.5, 0, 0.5], ["Br", "4g", 0.259, 0, 0], ["Br", "4j", 0, 0.2563, 0.5]], "relaxed_in": "r²SCAN+U (U = 1.7 eV on Mn)", "starting_structure": "a calculated one from the Materials Project"}, "ground_state": {"method": "r²SCAN+U", "program": "dft", "energy_above_hull_meV_per_atom": 3, "magnetic_order": "antiferromagnetic"}, "notes_on_the_results": {"notes": ["The conductivity isn't settled, since at 300 K the calculated widths of its phonons are on average 20.6% of their frequencies, counting none as over 100%, and we trust this perturbation theory only up to 8%. Without four-phonon scattering, whose calculated rates are unsure once they are so high, the mean width would be 12.4%. The fitted force constants give no imaginary phonon.", "The solution itself came to 0.82 W/(m K), as a mean over directions. That and the figures below may be far off, and count as no values. In our tests, crystals that were too anharmonic mostly came out at 0.4 to 0.9 times their measured conductivities, but CuI at 4 times. The force constants were fitted to the forces in 72 randomly displaced supercells, with Born charges found by perturbation theory with PBEsol+U, on the crystal as relaxed in that, with a U of 3.9 eV on Mn.", "By direction, the solution came to 0.59 W/(m K) along a, 0.63 along b and 1.24 along c.", "The heat capacity is 1.66 MJ/(m³ K). In displacements as large as classical thermal motion's, the cubic forces are 26% of the harmonic ones. The strongest bonds set that figure, which says little of a loosely held atom. Over all the modes, most of which carry little heat, the phonons' widths are on average 20.6% of their frequencies, and would be 12.4% without four-phonon scattering. Four-phonon collisions make 15% of the scattering of those that carry the heat.", "Half of the heat is carried by phonons below 41 cm⁻¹, and nine tenths below 98, in a spectrum that reaches 312. Half is carried by free paths of over 5.4 nm, in modes that hold 1.9% of the heat capacity. Half is carried by phonons that are faster than 1.8 km/s, and half by those that live longer than 3.1 ps. These medians follow whichever modes still carry the heat, so more scattering can raise them. Those figures are of the mean over directions. In the worst one, half of the heat is carried by modes that hold 0.42% of the heat capacity, and the carriers' velocities have a median component that way of 1.3 km/s, and their lifetimes a median of 4.8 ps. In the best, those are 2.0%, 1.5 km/s and 2.5 ps.", "By frequency, in steps of 20 cm⁻¹ from zero, the shares of the heat are 17, 29, 24, 13, 6, 4, 0, 1 and 0%, with 5% above 180. By branch, counted from the lowest at each wavevector, the first 6 carry 17, 33, 26, 6, 3 and 2%, and the other 15 together 13%.", "These are the 8 modes with the largest shares of the heat on this mesh of 1,530 wavevectors, each with its number of equivalent wavevectors, its frequency, speed and lifetime, and their joint share: branch 3 at q = (0, 0, 1/17), ×2, 19 cm⁻¹, 3.7 km/s, 20 ps, 2.4%; branch 2 at q = (1/9, 1/5, 1/17), ×8, 19 cm⁻¹, 2.0 km/s, 18 ps, 2.4%; branch 2 at q = (1/9, 0, 1/17), ×4, 14 cm⁻¹, 2.0 km/s, 29 ps, 1.9%; branch 3 at q = (1/9, 0, 0), ×2, 14 cm⁻¹, 2.9 km/s, 22 ps, 1.6%; branch 3 at q = (0, 1/5, 1/17), ×4, 26 cm⁻¹, 3.3 km/s, 7.8 ps, 1.5%; branch 3 at q = (1/9, 1/5, 0), ×4, 24 cm⁻¹, 3.0 km/s, 9.3 ps, 1.5%; branch 2 at q = (1/9, 0, 0), ×2, 9 cm⁻¹, 1.9 km/s, 45 ps, 1.4%; branch 3 at q = (1/9, 1/5, 1/17), ×8, 29 cm⁻¹, 3.0 km/s, 4.8 ps, 1.3%. The modes nearest Γ also stand for the longer waves that the mesh misses, so their shares, and those of the lowest frequencies, depend on the mesh. The four-phonon rates are sampled at random, so the lifetime and share of a mode that is scattered mostly that way can be far off.", "It would be 15% higher without four-phonon scattering, the same with one isotope of each element, and 1% lower by relaxation times, which treat every collision as resisting the flow. Tunnelling between modes gives 25% of it, or 0.21 W/(m K), which is left out of the shares of the heat above. Our own correction for the longest sound waves, which phono3py's mesh samples poorly, gives 6% of the conductivity. In grains of 100 nm, whose walls scatter every phonon, it is 0.75 W/(m K), or 91% as much. That includes 0.21 W/(m K) of tunnelling, which was calculated again with the walls' scattering added to the modes' widths. Of the heat in those grains, tunnelling aside, half is carried below 44 cm⁻¹ and nine tenths below 102, and the lowest three branches carry 74%. With tunnelling, the conductivity within such a grain is 0.53 W/(m K) along a, 0.58 along b and 1.15 along c. Tunnelling isn't calculated again for the mean values without four-phonon scattering and with one isotope of each element, but is held at 0.21 W/(m K).", "By the fitted force constants, the lowest optical mode at Γ is 65 cm⁻¹, with 100% of its kinetic energy on Br (65% on Br1 and 35% on Br2); and the lowest mode of the waves that double the cell, at q = (1/2, 1/2, 0), is 31 cm⁻¹, with 77% of its kinetic energy on Br (44% on Br1 and 33% on Br2) and 21% on Mn. Under 40 cm⁻¹ the fit can be off by tens of cm⁻¹, and can hide a weak instability. A mode can be low because its atoms are heavy, so these shares needn't show which atom is held most loosely.", "At 300 K its phonons are strongly damped. Heat then also shifts their frequencies, which is left out, and can change the value by a third or more.", "A separate calculation of its harmonic spectrum, by frozen waves, found no imaginary mode at its own wavevectors."]}, "run_times": {"this_property": ["Drawing of randomly displaced supercells: 2 s on 4 vCPUs (AMD EPYC).", "r²SCAN+U single point, 76 runs (spin-polarised): from 5 s (56 atoms, 2 k-points) to 31 s (70 atoms, 2×2×2 k-mesh) on 16 vCPUs, summing to 16 min.", "PBEsol+U single point, 2 runs (14 atoms, spin-polarised): 10 s (24 k-points) and 15 s (120 k-points) on 4 vCPUs (AMD EPYC).", "PBEsol+U relaxation (14 atoms, 24 k-points, spin-polarised, 5 steps): 14 s on 4 vCPUs (AMD EPYC).", "PBEsol+U single point with band energies, 2 runs (14 atoms, 120 k-points, spin-polarised): 9 s (bands at 23 k-points) and 18 s (bands at 70 k-points) on 16 vCPUs (AMD EPYC).", "PBEsol+U DFPT permittivity and Born charges with their ground state (14 atoms, 36 k-points, further k-points of its own for the field's response, spin-polarised): 35 s on 16 vCPUs (AMD EPYC).", "phono3py and FourPhonon, phonon Boltzmann transport with three-phonon scattering and randomly sampled four-phonon processes, after a fit of force constants to given forces (7 atoms, 1,530 three-phonon q-points): 3.1 min on 16 vCPUs (AMD EPYC).", "Together these used 5.5 vCPU-hours."]}}